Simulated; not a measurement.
{"formula": "AgTa(PO4)2", "space_group": "C2/m", "property": "core-level shift in X-ray photoemission", "of": {"line": "O 1s", "reference": "IrO₂, in space group 136"}, "method": {"name": "r²SCAN without spin–orbit coupling, with a core electron taken out of one atom in a supercell of 48 atoms, and the valence electrons relaxed (ΔSCF). Our own script subtracts the reference crystal's result", "program": "VASP 6.6.1, with our DFT code and pydefect 0.10.1 for a charged supercell's images", "known_error": "In our tests on 16 lines of oxides with a gap, 11 shifts were 0.4 to 1.5 eV above the measured ones, by 1.1 on average, and the others, which were Ti's and those of the narrow-gap Bi₂O₂Se, were up to 0.8 below them."}, "notes": ["The hole leaves the supercell charged. The screening part includes a correction of +0.76 eV for its periodic images, with the electrons' permittivity of 2.9 to 3.2 that our DFT code gives in r²SCAN.", "Counted from the valence band's top, as the known error's measurements of such crystals are too, a shift tells as much of that top as of the atom's charge. Counted from the Fermi level, as most spectra are, the line would lie higher by up to that top's real distance from the conduction band. The top is r²SCAN's, whose error differs between kinds of state, so a small shift between two crystals with unlike tops may be the functional's.", "The sites of O are numbered as the structure lists them, and a value without a site is the mean over its atoms.", "A positive shift is a higher binding energy than the reference's. The initial-state part is from the level's depth in the ground state, and the screening part is positive where the hole is screened less well than in the reference. Satellites, vibrations and surfaces are left out.", "The level's depth is from the crystal's own cell, and the screening part from two runs of the supercell with the same settings, with the hole and without. There the hole's atom is a species of its own, and the others may have softer PAW files.", "The reference was calculated at its measured structure.", "The remaining notes are on the crystal's structure and ground state.", "r²SCAN puts Cu's and Ag's filled d levels too high, so such a compound's gap is typically 0.8 to 1.5 eV too narrow, and can close.", "With spin–orbit coupling a gap in r²SCAN is usually too narrow, so it needn't be nearer the real one than the gap without."], "values": {"binding_energy_from_the_valence_band_top_eV": 530.6, "binding_energy_shift_eV": 0.6, "initial_state_part_eV": -1.91, "screening_part_eV": 2.51, "binding_energy_from_the_valence_band_top_by_site_eV": {"O1": 530.89, "O2": 529.92, "O3": 530.79}, "binding_energy_shift_by_site_eV": {"O1": 0.89, "O2": -0.08, "O3": 0.79}, "initial_state_part_by_site_eV": {"O1": -1.58, "O2": -2.73, "O3": -1.67}, "screening_part_by_site_eV": {"O1": 2.46, "O2": 2.65, "O3": 2.46}, "counted_from": "the valence band's top", "reference_counted_from": "the Fermi level"}, "structure": {"cell": {"a": 8.653, "b": 5.262, "c": 8.106, "beta": 99.32}, "sites": [["Ag", "2a", 0, 0, 0], ["Ta", "2c", 0, 0, 0.5], ["P", "4i", 0.3159, 0, 0.2907], ["O", "4i", 0.1984, 0, 0.417], ["O", "4i", 0.239, 0, 0.1135], ["O", "8j", 0.0778, 0.2643, 0.6653]], "relaxed_in": "r²SCAN", "starting_structure": "a calculated one from the Alexandria database"}, "ground_state": {"method": "r²SCAN", "program": "our DFT code", "energy_above_hull_meV_per_atom": 13, "magnetic_order": "none"}, "run_times": {"this_property": ["Our DFT code, r²SCAN DFPT permittivity and Born charges with their ground state (12 atoms, 108 k-points, further k-points of its own for the field's response): 15 s on 16 vCPUs (AMD EPYC).", "pydefect, image-charge correction: 2 s on 4 vCPUs (AMD EPYC).", "Its runs, timed or not, include those on its reference."]}}